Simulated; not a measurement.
{"formula": "Hg3In2S6", "space_group": "R3", "property": "orbital make-up of the electronic states", "method": {"name": "r²SCAN+rVV10, with Löwdin's projections of the states", "program": "our DFT code", "known_error": "In our tests on 61 crystals, our DFT code and VASP agreed within 0.05 eV on a centre and 1 point on a share nine times in ten, but another choice of orbitals often changes a share by 10 to 60% of itself, and typically moves a centre by 0.1 eV, or by 0.3 for an early metal's d and 0.7 for a metal's p."}, "notes": ["Our DFT code projects the states on free atoms' orbitals, made orthogonal by Löwdin's method, and our own script averages over energy, so counts and shares are approximate.", "A shell's centre is the mean energy of the middle 80% of its filled states, over all its element's atoms, and its marks are the means around their 10% and 90% points. Its count includes its share of the bonds, so a formally empty shell has one too.", "Energies are from the valence-band top, and states are counted down to −17 eV. A shell may have gaps between its marks, so its centre is a mean and needn't be a level. Weight in a distant band can pull a mark far out, and the centre too.", "The shares of the highest filled and the lowest empty state are means over any states that are degenerate with them. Those within 0.3 eV can differ, since a flatter band nearby can outweigh that state.", "These states are calculated without spin–orbit coupling, which would split Hg 5d and In 5p.", "The remaining notes are on the crystal's structure and ground state.", "Without spin–orbit coupling, a narrow gap in r²SCAN+rVV10 of a compound of Sb, Te, Hg or Tl can be too wide as well as too narrow."], "caution": "Some of these results are doubtful; see the notes after them.", "structure": {"cell": {"a": 7.04, "c": 19.76}, "sites": [["Hg", "9b", 0.0015, 0.2987, 0], ["In", "3a", 0, 0, 0.1669], ["In", "3a", 0, 0, 0.4985], ["S", "3a", 0, 0, 0.2916], ["S", "3a", 0, 0, 0.6238], ["S", "3a", 0, 0, 0.9342], ["S", "9b", 0.0013, 0.3271, 0.7939]], "relaxed_in": "r²SCAN+rVV10", "starting_structure": "a calculated one, made by putting other elements into a structure from the Materials Project or the Crystallography Open Database and relaxing it with the learned potential PET-OMat"}, "values": {"filled_shells": {"Hg 5d": {"electrons_per_atom": 9.9, "centre_eV": -6.28, "lower_mark_eV": -6.8, "upper_mark_eV": -4.6}, "In 5s": {"electrons_per_atom": 0.9, "centre_eV": -6.56, "lower_mark_eV": -13.0, "upper_mark_eV": -3.8}, "In 5p": {"electrons_per_atom": 1.5, "centre_eV": null, "lower_mark_eV": null, "upper_mark_eV": -1.8}, "S 3p": {"electrons_per_atom": 4.8, "centre_eV": -2.45, "lower_mark_eV": -5.9, "upper_mark_eV": -0.7}}, "shares_within_0.3_eV_of_the_valence_band_top_percent": {"S 3p": 86, "Hg 5d": 11, "the rest": 3}, "shares_within_0.3_eV_of_the_conduction_band_bottom_percent": {"S 3p": 30, "In 5s": 19, "Hg 5d": 1, "In 5p": 1, "the rest": 50}, "shares_of_the_highest_filled_state_percent": {"S 3p": 87, "Hg 5d": 11, "the rest": 2}, "shares_of_the_lowest_empty_state_percent": {"S 3p": 23, "In 5s": 20, "Hg 5d": 1, "the rest": 56}}, "ground_state": {"method": "r²SCAN+rVV10", "program": "our DFT code", "energy_above_hull_meV_per_atom": 66, "magnetic_order": "none"}, "notes_on_the_results": {"notes": ["Part of In 5p lies far down, among the s bands, which pull its lower mark down to −12.7 eV, and can pull its centre too, which comes out at −5.97 eV, so neither is given as a value.", "The rest of the states lies in shells that aren't named, such as most elements' outer s, or in no orbital, as between the atoms. At the conduction-band bottom it is so large that the named shells are a poor description. Most metals' empty p shells aren't projected on, so their neighbours' counts and shares take in part of that weight."]}, "run_times": {"this_property": ["Our DFT code, r²SCAN+rVV10 single point with density of states (11 atoms, 5×5×5 k-mesh, 10×10×10 k-mesh for the density of states): 43 s on 16 vCPUs (Intel Xeon)."]}}